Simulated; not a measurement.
{"formula": "NbN2F5", "space_group": "Imm2", "property": "relaxed structure and formation energy", "method": {"name": "r²SCAN+rVV10", "program": "dft", "known_error": "On crystals of molecules or chains in our tests, it missed measured formation enthalpies by 0.07 eV per atom and volumes by 3% on average; but in 131 F-rich crystals, r²SCAN+rVV10, mostly without a U, made every volume smaller than the measured one, by 6% on average. Its competing phases and elements may have used any of our builds. Put on one zero, their energies agreed within 0.13 meV per atom in nine of ten, but about one magnetic run in fifty ended in another state."}, "notes": ["A learned potential took the relaxation's first steps, and DFT finished it. No distortion of lower symmetry was looked for, except any that an order of spins or orbitals brings, so the crystal may be unstable against one.", "The hull is built from a list of measured and predicted phases of these elements, in the same method. Most of those were relaxed by a learned potential and then loosely by DFT, which in a few left the potential's cell as it was.", "In our tests the cohesive energies of 22 transition metals missed by 0.4 eV per atom on average, and a compound carries its elements' errors in proportion.", "A label such as F1 counts that element's sites, in the structure's order.", "The formation energy is relative to bcc Nb, N₂ molecules and F₂ molecules.", "Our list of phases has no other structure of this formula, so none was compared.", "The gap of a halide in r²SCAN+rVV10 is typically 25 to 35% too narrow, by our tests."], "structure": {"cell": {"a": 7.185, "b": 8.498, "c": 4.198}, "sites": [["Nb", "2a", 0, 0, 0], ["N", "4c", 0.4239, 0, 0.4026], ["F", "2a", 0, 0, 0.4517], ["F", "8e", 0.1786, 0.152, 0.912]], "relaxed_in": "r²SCAN+rVV10", "before_relaxation": {"source": "a calculated one from the Alexandria database", "space_group": "Imm2", "cell": {"a": 7.752, "b": 9.032, "c": 4.369}, "sites": [["Nb", "2a", 0, 0, 0], ["N", "4c", 0.4283, 0, 0.3853], ["F", "2a", 0, 0, 0.4367], ["F", "8e", 0.1678, 0.145, 0.9036]]}}, "values": {"formation_energy_eV_per_atom": -2.471, "energy_above_hull_meV_per_atom": 61, "cohesive_energy_eV_per_atom": 5.07, "band_gap_eV": 5.76, "gap_is_direct": true, "least_direct_gap_eV": 5.76, "density_g_per_cm3": 2.8, "volume_Å3_per_atom": 16.02, "magnetic_order": "none", "dimensions_of_bonding": 1, "is_polar": true, "nearest_neighbours_Å": {"N–N": 1.09, "Nb–F": 1.86}, "neighbours": {"Nb": "6 F (4 at 1.86, 1 at 1.90 and 1 at 2.30 Å) [NbF₆ octahedron, uneven bonds, angles 79 to 101°]", "N": "1 N at 1.09 Å", "F1": "2 Nb at 1.90 and 2.30 Å (180° apart)", "F2": "1 Nb at 1.86 Å"}, "lowest_mixture_of_other_formulas": [{"formula": "NbF5", "space_group": "C2/m", "share_of_atoms": 0.75, "formation_energy_eV_per_atom": -3.36, "structure_is_from": "the Materials Project"}, {"formula": "N2", "space_group": "P4_2/mnm", "share_of_atoms": 0.25, "formation_energy_eV_per_atom": -0.047, "structure_is_from": "the Materials Project"}], "energy_above_that_mixture_meV_per_atom": 61}, "notes_on_the_results": {"notes": ["Through its 6 F, Nb shares corners with 2 Nb (Nb–F–Nb 180°). That count leaves out N.", "The strongest bonds, judged by their lengths, form chains and separate N₂ groups, and the shortest contact between those is F–F at 2.87 Å. That joins two of one kind of part, and not parts of different kinds.", "No moments survive from a start with parallel spins.", "The band gap is direct, at Γ."]}, "run_times": {"relaxation_and_ground_state": ["The learned potential PET-MAD, first guess at the structure, which DFT may not use (8 atoms): 14 s on 4 vCPUs (AMD EPYC).", "r²SCAN+rVV10 single point (8 atoms, 81 k-points, spin-polarised): 8 s on 4 vCPUs (AMD EPYC).", "r²SCAN+rVV10 relaxation (8 atoms, 81 k-points, 10 steps): 20 s on 4 vCPUs (AMD EPYC).", "r²SCAN+rVV10 relaxation (8 atoms, 360 k-points, 2 steps): 8 s on 16 vCPUs (AMD EPYC).", "r²SCAN+rVV10 single point with band energies, 2 runs (8 atoms, 80 k-points): 9 s (bands at 21 k-points) and 17 s (bands at 101 k-points) on 4 vCPUs (AMD EPYC).", "Together these used 6.7 vCPU-minutes."]}}